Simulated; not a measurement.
{"material": "amorphous Zr₀.₈Hf₀.₂O₂ on 4H-SiC", "family": "amorphous insulators on GaN and silicon carbide", "design": {"channel": "4H-SiC", "host": "Zr", "guest": "Hf", "share": 0.2, "nitrogen": 0}, "what": "one periodic stack of amorphous Zr₀.₈Hf₀.₂O₂ and 4H-SiC(0001), with two interfaces", "formula": "Hf6Zr24C120H24O72Si120", "method": "Quenched from the melt with the learned potential PET-MAD, and partly relaxed in r²SCAN with the channel's inner planes held. The barriers use this stack's line-up, HSE06 edges for the channel, and dielectric-dependent PBE0 edges for the vibrating glass. The channel is two mirrored halves, whose backs are capped with hydrogen and face each other across a gap.", "check_against_measurements": {"summary": "Barriers for holes were compared with 18 photoemission values from three groups, mostly of simple oxides on GaN. A change of insulator within one group's values was 0.63 eV off, against 1.03 eV for predicting no change, but among the metal oxides alone it was hardly better than predicting no change. Barriers for electrons failed the same check (1.6 eV off, no better than no change), and oxynitrides, the interface's own dipole and the other properties are unchecked.", "properties": {"barrier for holes": {"bar": "missed, with an error in a change of 0.63 eV, where 0.5 was allowed and predicting no change gives 1.03", "least_change_taken_as_resolved": "0.65 eV"}}, "failed": {"barrier for electrons": "an error in a change of 1.63 eV, against a bar of 0.50 and 1.60 for predicting no change"}}, "known_limit": "Against 12 measured cases on GaN and SiC, ten of this method's conduction edges were within about 0.8 eV, as often high as low. MgO's was about 3 eV too low, and that of an oxide of Al and Ti 1.5 eV too high. So a change in the barrier for electrons between insulators was no better than predicting none.", "caveats": ["By our own rule, a cell is partly crystallised if its cations' strongest Bragg peak is over half a perfect crystal's. Glassy ones have 0.15 to 0.4 of it, and some lie between.", "The hybrid's gaps of these glasses can miss those of real films by about 2 eV either way. Silica's is 9.9 eV against a measured 8.9 (Afanas'ev and Stesmans, 2000), and MgO's barriers on GaN are 2.3 eV for holes and 0.1 for electrons, against a measured 1.2 and 2.8 (Supardan and colleagues, 2019)."], "quench_ps": 13.8, "partly_crystallised": false, "strongest_bragg_peak_of_the_cations": 0.353, "barriers_ev": {"electrons": 0.553, "holes": 1.837}, "r2scan_gap_at_one_k_point_ev": 3.081, "largest_force_left_ev_angstrom": 0.132, "structure_from_learned_potential": {"lattice_angstrom": [[9.228, 5.328, 0.0], [-9.228, 5.328, 0.0], [0.0, 0.0, 43.335]], "sites_fractional": [["Si", 0.0006, 0.5085, 0.6321], ["Si", 0.1665, 0.839, 0.6305], ["Si", 0.9947, 0.0008, 0.6339], ["Si", 0.1681, 0.3375, 0.6327], ["Si", 0.3288, 0.6673, 0.6307], ["Si", 0.3326, 0.1707, 0.6322], ["Si", 0.4994, 0.501, 0.6316], ["Si", 0.6589, 0.8317, 0.6347], ["Si", 0.4959, 0.9985, 0.6341], ["Si", 0.6624, 0.3344, 0.632], ["Si", 0.8324, 0.6711, 0.6343], ["Si", 0.834, 0.1742, 0.6325], ["C", 0.1645, 0.6705, 0.6167], ["C", 0.3346, 0.0047, 0.6178], ["C", 0.1628, 0.1672, 0.6189], ["C", 0.3323, 0.5012, 0.6175], ["C", 0.498, 0.8348, 0.6183], ["C", 0.4985, 0.3348, 0.617], ["C", 0.6665, 0.6703, 0.619], ["C", 0.8282, 0.0015, 0.6198], ["C", 0.6641, 0.1669, 0.6188], ["C", 0.8308, 0.5032, 0.6187], ["C", 0.9968, 0.8365, 0.6183], ["C", 0.0018, 0.3397, 0.6184], ["Si", 0.166, 0.667, 0.5737], ["Si", 0.3341, 0.0011, 0.5743], ["Si", 0.1657, 0.1664, 0.5747], ["Si", 0.333, 0.4998, 0.5741], ["Si", 0.5003, 0.834, 0.5745], ["Si", 0.4998, 0.3334, 0.574], ["Si", 0.667, 0.6677, 0.5748], ["Si", 0.832, 0.9998, 0.5751], ["Si", 0.6659, 0.1662, 0.5747], ["Si", 0.8327, 0.5009, 0.5746], ["Si", 0.9989, 0.834, 0.5745], ["Si", 0.0005, 0.3346, 0.5744], ["C", 0.1667, 0.5, 0.5599], ["C", 0.3333, 0.8333, 0.5599], ["C", 0.1667, 1.0, 0.5599], ["C", 0.3333, 0.3333, 0.5599], ["C", 0.5, 0.6667, 0.5599], ["C", 0.5, 0.1667, 0.5599], ["C", 0.6667, 0.5, 0.5599], ["C", 0.8333, 0.8333, 0.5599], ["C", 0.6667, 1.0, 0.5599], ["C", 0.8333, 0.3333, 0.5599], ["C", 0.0, 0.6667, 0.5599], ["C", 0.0, 0.1667, 0.5599], ["Si", 0.1667, 0.5, 0.5162], ["Si", 0.3333, 0.8333, 0.5162], ["Si", 0.1667, 1.0, 0.5162], ["Si", 0.3333, 0.3333, 0.5162], ["Si", 0.5, 0.6667, 0.5162], ["Si", 0.5, 0.1667, 0.5162], ["Si", 0.6667, 0.5, 0.5162], ["Si", 0.8333, 0.8333, 0.5162], ["Si", 0.6667, 1.0, 0.5162], ["Si", 0.8333, 0.3333, 0.5162], ["Si", 0.0, 0.6667, 0.5162], ["Si", 0.0, 0.1667, 0.5162], ["C", 0.1667, 0.6667, 0.5016], ["C", 0.3333, 0.0, 0.5016], ["C", 0.1667, 0.1667, 0.5016], ["C", 0.3333, 0.5, 0.5016], ["C", 0.5, 0.8333, 0.5016], ["C", 0.5, 0.3333, 0.5016], ["C", 0.6667, 0.6667, 0.5016], ["C", 0.8333, 0.0, 0.5016], ["C", 0.6667, 0.1667, 0.5016], ["C", 0.8333, 0.5, 0.5016], ["C", 0.0, 0.8333, 0.5016], ["C", 0.0, 0.3333, 0.5016], ["Si", 0.1667, 0.6667, 0.4581], ["Si", 0.3333, 0.0, 0.4581], ["Si", 0.1667, 0.1667, 0.4581], ["Si", 0.3333, 0.5, 0.4581], ["Si", 0.5, 0.8333, 0.4581], ["Si", 0.5, 0.3333, 0.4581], ["Si", 0.6667, 0.6667, 0.4581], ["Si", 0.8333, 0.0, 0.4581], ["Si", 0.6667, 0.1667, 0.4581], ["Si", 0.8333, 0.5, 0.4581], ["Si", 0.0, 0.8333, 0.4581], ["Si", 0.0, 0.3333, 0.4581], ["C", 1.0, 0.5, 0.4437], ["C", 0.1667, 0.8333, 0.4437], ["C", 0.0, 0.0, 0.4437], ["C", 0.1667, 0.3333, 0.4437], ["C", 0.3333, 0.6667, 0.4437], ["C", 0.3333, 0.1667, 0.4437], ["C", 0.5, 0.5, 0.4437], ["C", 0.6667, 0.8333, 0.4437], ["C", 0.5, 1.0, 0.4437], ["C", 0.6667, 0.3333, 0.4437], ["C", 0.8333, 0.6667, 0.4437], ["C", 0.8333, 0.1667, 0.4437], ["Si", 1.0, 0.5, 0.4], ["Si", 0.1667, 0.8333, 0.4], ["Si", 0.0, 0.0, 0.4], ["Si", 0.1667, 0.3333, 0.4], ["Si", 0.3333, 0.6667, 0.4], ["Si", 0.3333, 0.1667, 0.4], ["Si", 0.5, 0.5, 0.4], ["Si", 0.6667, 0.8333, 0.4], ["Si", 0.5, 1.0, 0.4], ["Si", 0.6667, 0.3333, 0.4], ["Si", 0.8333, 0.6667, 0.4], ["Si", 0.8333, 0.1667, 0.4], ["C", 0.1667, 0.6667, 0.3854], ["C", 0.3333, 0.0, 0.3854], ["C", 0.1667, 0.1667, 0.3854], ["C", 0.3333, 0.5, 0.3854], ["C", 0.5, 0.8333, 0.3854], ["C", 0.5, 0.3333, 0.3854], ["C", 0.6667, 0.6667, 0.3854], ["C", 0.8333, 0.0, 0.3854], ["C", 0.6667, 0.1667, 0.3854], ["C", 0.8333, 0.5, 0.3854], ["C", 0.0, 0.8333, 0.3854], ["C", 0.0, 0.3333, 0.3854], ["H", 0.1667, 0.6667, 0.3607], ["H", 0.3333, 0.0, 0.3607], ["H", 0.1667, 0.1667, 0.3607], ["H", 0.3333, 0.5, 0.3607], ["H", 0.5, 0.8333, 0.3607], ["H", 0.5, 0.3333, 0.3607], ["H", 0.6667, 0.6667, 0.3607], ["H", 0.8333, 0.0, 0.3607], ["H", 0.6667, 0.1667, 0.3607], ["H", 0.8333, 0.5, 0.3607], ["H", 0.0, 0.8333, 0.3607], ["H", 0.0, 0.3333, 0.3607], ["Si", 0.0047, 0.5028, 0.9996], ["Si", 0.1701, 0.8319, 0.9999], ["Si", 0.0027, 0.003, 0.999], ["Si", 0.1685, 0.333, 0.9991], ["Si", 0.3359, 0.6672, 0.0004], ["Si", 0.3332, 0.1673, 0.0002], ["Si", 0.5031, 0.5021, 0.0001], ["Si", 0.6687, 0.8354, 0.0], ["Si", 0.502, 0.0023, 0.9995], ["Si", 0.6694, 0.3338, 0.9994], ["Si", 0.8338, 0.668, 0.9991], ["Si", 0.8338, 0.1664, 0.9994], ["C", 0.1687, 0.6669, 0.015], ["C", 0.3346, 0.0011, 0.014], ["C", 0.1685, 0.1677, 0.0146], ["C", 0.3353, 0.4997, 0.0141], ["C", 0.5018, 0.8359, 0.0141], ["C", 0.502, 0.3336, 0.0138], ["C", 0.6686, 0.668, 0.0145], ["C", 0.8358, 0.0015, 0.0142], ["C", 0.6679, 0.1679, 0.0143], ["C", 0.8355, 0.5011, 0.0134], ["C", 0.002, 0.834, 0.0129], ["C", 0.0016, 0.3344, 0.0134], ["Si", 0.1667, 0.6666, 0.0583], ["Si", 0.3335, 0.0002, 0.058], ["Si", 0.1669, 0.1668, 0.058], ["Si", 0.3336, 0.4997, 0.0579], ["Si", 0.5004, 0.834, 0.0579], ["Si", 0.5003, 0.3333, 0.0579], ["Si", 0.6671, 0.6669, 0.058], ["Si", 0.8339, 0.0004, 0.0578], ["Si", 0.6668, 0.1669, 0.0579], ["Si", 0.8337, 0.5002, 0.0577], ["Si", 0.0001, 0.8334, 0.0575], ["Si", 0.0003, 0.3335, 0.0576], ["C", 0.1667, 0.5, 0.0725], ["C", 0.3333, 0.8333, 0.0725], ["C", 0.1667, 1.0, 0.0725], ["C", 0.3333, 0.3333, 0.0725], ["C", 0.5, 0.6667, 0.0725], ["C", 0.5, 0.1667, 0.0725], ["C", 0.6667, 0.5, 0.0725], ["C", 0.8333, 0.8333, 0.0725], ["C", 0.6667, 1.0, 0.0725], ["C", 0.8333, 0.3333, 0.0725], ["C", 0.0, 0.6667, 0.0725], ["C", 0.0, 0.1667, 0.0725], ["Si", 0.1667, 0.5, 0.1162], ["Si", 0.3333, 0.8333, 0.1162], ["Si", 0.1667, 1.0, 0.1162], ["Si", 0.3333, 0.3333, 0.1162], ["Si", 0.5, 0.6667, 0.1162], ["Si", 0.5, 0.1667, 0.1162], ["Si", 0.6667, 0.5, 0.1162], ["Si", 0.8333, 0.8333, 0.1162], ["Si", 0.6667, 1.0, 0.1162], ["Si", 0.8333, 0.3333, 0.1162], ["Si", 0.0, 0.6667, 0.1162], ["Si", 0.0, 0.1667, 0.1162], ["C", 0.1667, 0.6667, 0.1308], ["C", 0.3333, 0.0, 0.1308], ["C", 0.1667, 0.1667, 0.1308], ["C", 0.3333, 0.5, 0.1308], ["C", 0.5, 0.8333, 0.1308], ["C", 0.5, 0.3333, 0.1308], ["C", 0.6667, 0.6667, 0.1308], ["C", 0.8333, 0.0, 0.1308], ["C", 0.6667, 0.1667, 0.1308], ["C", 0.8333, 0.5, 0.1308], ["C", 0.0, 0.8333, 0.1308], ["C", 0.0, 0.3333, 0.1308], ["Si", 0.1667, 0.6667, 0.1743], ["Si", 0.3333, 0.0, 0.1743], ["Si", 0.1667, 0.1667, 0.1743], ["Si", 0.3333, 0.5, 0.1743], ["Si", 0.5, 0.8333, 0.1743], ["Si", 0.5, 0.3333, 0.1743], ["Si", 0.6667, 0.6667, 0.1743], ["Si", 0.8333, 0.0, 0.1743], ["Si", 0.6667, 0.1667, 0.1743], ["Si", 0.8333, 0.5, 0.1743], ["Si", 0.0, 0.8333, 0.1743], ["Si", 0.0, 0.3333, 0.1743], ["C", 1.0, 0.5, 0.1887], ["C", 0.1667, 0.8333, 0.1887], ["C", 0.0, 0.0, 0.1887], ["C", 0.1667, 0.3333, 0.1887], ["C", 0.3333, 0.6667, 0.1887], ["C", 0.3333, 0.1667, 0.1887], ["C", 0.5, 0.5, 0.1887], ["C", 0.6667, 0.8333, 0.1887], ["C", 0.5, 1.0, 0.1887], ["C", 0.6667, 0.3333, 0.1887], ["C", 0.8333, 0.6667, 0.1887], ["C", 0.8333, 0.1667, 0.1887], ["Si", 1.0, 0.5, 0.2324], ["Si", 0.1667, 0.8333, 0.2324], ["Si", 0.0, 0.0, 0.2324], ["Si", 0.1667, 0.3333, 0.2324], ["Si", 0.3333, 0.6667, 0.2324], ["Si", 0.3333, 0.1667, 0.2324], ["Si", 0.5, 0.5, 0.2324], ["Si", 0.6667, 0.8333, 0.2324], ["Si", 0.5, 1.0, 0.2324], ["Si", 0.6667, 0.3333, 0.2324], ["Si", 0.8333, 0.6667, 0.2324], ["Si", 0.8333, 0.1667, 0.2324], ["C", 0.1667, 0.6667, 0.247], ["C", 0.3333, 0.0, 0.247], ["C", 0.1667, 0.1667, 0.247], ["C", 0.3333, 0.5, 0.247], ["C", 0.5, 0.8333, 0.247], ["C", 0.5, 0.3333, 0.247], ["C", 0.6667, 0.6667, 0.247], ["C", 0.8333, 0.0, 0.247], ["C", 0.6667, 0.1667, 0.247], ["C", 0.8333, 0.5, 0.247], ["C", 0.0, 0.8333, 0.247], ["C", 0.0, 0.3333, 0.247], ["H", 0.1667, 0.6667, 0.2717], ["H", 0.3333, 0.0, 0.2717], ["H", 0.1667, 0.1667, 0.2717], ["H", 0.3333, 0.5, 0.2717], ["H", 0.5, 0.8333, 0.2717], ["H", 0.5, 0.3333, 0.2717], ["H", 0.6667, 0.6667, 0.2717], ["H", 0.8333, 0.0, 0.2717], ["H", 0.6667, 0.1667, 0.2717], ["H", 0.8333, 0.5, 0.2717], ["H", 0.0, 0.8333, 0.2717], ["H", 0.0, 0.3333, 0.2717], ["O", 0.6723, 0.5082, 0.9121], ["Zr", 0.0078, 0.1779, 0.701], ["O", 0.9643, 0.9739, 0.8454], ["O", 0.1619, 0.0027, 0.9085], ["O", 0.3412, 0.1834, 0.6699], ["O", 0.1723, 0.4795, 0.9018], ["Zr", 0.8028, 0.9713, 0.8727], ["Zr", 0.7321, 0.0962, 0.7496], ["O", 0.4868, 0.989, 0.6723], ["O", 0.5004, 0.167, 0.9128], ["O", 0.6595, 0.3263, 0.6701], ["O", 0.755, 0.7354, 0.8088], ["O", 0.5264, 0.9087, 0.7425], ["O", 0.6716, 0.3346, 0.9604], ["O", 0.7176, 0.024, 0.7923], ["O", 0.5519, 0.0794, 0.842], ["O", 0.3078, 0.003, 0.7295], ["Zr", 0.6814, 0.1454, 0.9292], ["O", 0.1668, 0.6441, 0.7822], ["Zr", 0.3649, 0.3972, 0.7041], ["O", 0.1653, 0.3213, 0.9615], ["Hf", 0.7421, 0.22, 0.8223], ["O", 0.417, 0.8185, 0.8057], ["O", 0.9761, 0.0009, 0.6724], ["O", 0.1838, 0.3754, 0.8464], ["O", 0.2769, 0.9185, 0.8488], ["O", 0.5029, 0.0151, 0.9612], ["Zr", 0.4071, 0.1527, 0.8271], ["O", 0.8893, 0.1691, 0.8436], ["O", 0.515, 0.5014, 0.962], ["O", 0.1653, 0.8425, 0.6678], ["O", 0.6459, 0.0048, 0.8953], ["Hf", 0.2007, 0.64, 0.9288], ["O", 0.3999, 0.0721, 0.7857], ["O", 0.876, 0.5899, 0.7896], ["O", 0.2496, 0.7376, 0.724], ["O", 0.6548, 0.1983, 0.7218], ["Hf", 0.4399, 0.7679, 0.7038], ["O", 0.173, 0.3338, 0.6713], ["O", 0.2908, 0.2392, 0.7971], ["O", 0.9748, 0.1639, 0.8991], ["Zr", 0.8296, 0.3583, 0.6985], ["Zr", 0.1203, 0.1692, 0.9294], ["O", 0.2249, 0.1271, 0.8491], ["Zr", 0.0718, 0.7175, 0.703], ["Zr", 0.8039, 0.816, 0.7051], ["O", 0.9225, 0.7, 0.8545], ["Zr", 0.0887, 0.8978, 0.8658], ["O", 0.4968, 0.492, 0.6687], ["O", 0.4405, 0.5932, 0.7907], ["O", 0.8349, 0.3362, 0.9076], ["O", 0.9249, 0.5299, 0.7282], ["Zr", 0.3196, 0.985, 0.9312], ["O", 0.3341, 0.1689, 0.961], ["Hf", 0.6691, 0.6998, 0.9306], ["O", 0.8911, 0.4091, 0.8432], ["O", 0.4223, 0.5918, 0.7209], ["O", 0.8253, 0.6611, 0.9607], ["O", 0.7349, 0.764, 0.7487], ["O", 0.8191, 0.1601, 0.9619], ["O", 0.3297, 0.6614, 0.9633], ["O", 0.935, 0.2882, 0.7289], ["O", 0.336, 0.6498, 0.8533], ["O", 0.1748, 0.2164, 0.7272], ["O", 0.1883, 0.8311, 0.9619], ["O", 0.778, 0.2808, 0.7782], ["O", 0.0346, 0.6558, 0.9082], ["Zr", 0.3181, 0.8592, 0.7685], ["O", 0.0227, 0.0339, 0.7816], ["O", 0.5467, 0.52, 0.8522], ["O", 0.6181, 0.3306, 0.8247], ["O", 0.4494, 0.299, 0.7274], ["O", 0.0134, 0.018, 0.9615], ["Zr", 0.9686, 0.469, 0.7713], ["O", 0.8404, 0.685, 0.6725], ["Zr", 0.4442, 0.8718, 0.8601], ["Zr", 0.4587, 0.1418, 0.7018], ["O", 0.3203, 0.6657, 0.6677], ["O", 0.3352, 0.8338, 0.9055], ["O", 0.6269, 0.8554, 0.8445], ["O", 0.8305, 0.0115, 0.7215], ["O", 0.3304, 0.3241, 0.9068], ["Zr", 0.8605, 0.5233, 0.9298], ["O", 0.6429, 0.8184, 0.6737], ["O", 0.8557, 0.205, 0.6705], ["O", 0.9967, 0.5235, 0.6705], ["O", 0.4941, 0.6523, 0.9068], ["Zr", 0.0921, 0.1717, 0.8212], ["O", 0.0135, 0.5188, 0.9611], ["O", 0.0771, 0.3732, 0.7918], ["O", 0.8179, 0.8365, 0.9015], ["Hf", 0.496, 0.342, 0.9318], ["Zr", 0.6049, 0.7968, 0.7978], ["Zr", 0.2624, 0.5576, 0.8095], ["O", 0.668, 0.8297, 0.9627], ["Zr", 0.9145, 0.7935, 0.7747], ["O", 0.981, 0.8205, 0.7255], ["Zr", 0.9942, 0.3499, 0.8746], ["Zr", 0.2307, 0.1047, 0.7609], ["O", 0.137, 0.8779, 0.7762], ["Zr", 0.7441, 0.5603, 0.8326], ["Hf", 0.3805, 0.501, 0.8761]]}, "structure_after_r2scan": {"lattice_angstrom": [[9.228, 5.328, 0.0], [-9.228, 5.328, 0.0], [0.0, 0.0, 43.335]], "sites_fractional": [["Si", 0.0005, 0.5057, 0.6319], ["Si", 0.1668, 0.837, 0.6307], ["Si", 0.9955, 0.9992, 0.6335], ["Si", 0.1682, 0.3351, 0.6328], ["Si", 0.3288, 0.6655, 0.6308], ["Si", 0.333, 0.1688, 0.6324], ["Si", 0.4998, 0.4998, 0.6316], ["Si", 0.6588, 0.8295, 0.6345], ["Si", 0.4967, 0.9969, 0.6335], ["Si", 0.6632, 0.3325, 0.6319], ["Si", 0.8327, 0.6684, 0.6335], ["Si", 0.8345, 0.1718, 0.6326], ["C", 0.1647, 0.6687, 0.6168], ["C", 0.3343, 0.0029, 0.6178], ["C", 0.1636, 0.1657, 0.6189], ["C", 0.3323, 0.4995, 0.6176], ["C", 0.4978, 0.8326, 0.6182], ["C", 0.499, 0.3335, 0.6172], ["C", 0.6665, 0.6685, 0.6187], ["C", 0.8285, 0.9997, 0.6198], ["C", 0.6652, 0.1657, 0.6186], ["C", 0.8311, 0.501, 0.6184], ["C", 0.9978, 0.8352, 0.6181], ["C", 0.002, 0.3375, 0.6185], ["Si", 0.166, 0.6667, 0.5738], ["Si", 0.334, 0.0008, 0.5744], ["Si", 0.1659, 0.1661, 0.5747], ["Si", 0.3329, 0.4994, 0.5742], ["Si", 0.5002, 0.8335, 0.5745], ["Si", 0.4999, 0.3331, 0.5741], ["Si", 0.6669, 0.6673, 0.5748], ["Si", 0.8319, 0.9995, 0.5751], ["Si", 0.6661, 0.1659, 0.5747], ["Si", 0.8327, 0.5004, 0.5745], ["Si", 0.9992, 0.8338, 0.5745], ["Si", 0.0007, 0.3343, 0.5745], ["C", 0.1667, 0.5, 0.5599], ["C", 0.3333, 0.8333, 0.5599], ["C", 0.1667, 1.0, 0.5599], ["C", 0.3333, 0.3333, 0.5599], ["C", 0.5, 0.6667, 0.5599], ["C", 0.5, 0.1667, 0.5599], ["C", 0.6667, 0.5, 0.5599], ["C", 0.8333, 0.8333, 0.5599], ["C", 0.6667, 1.0, 0.5599], ["C", 0.8333, 0.3333, 0.5599], ["C", 0.0, 0.6667, 0.5599], ["C", 0.0, 0.1667, 0.5599], ["Si", 0.1667, 0.5, 0.5162], ["Si", 0.3333, 0.8333, 0.5162], ["Si", 0.1667, 1.0, 0.5162], ["Si", 0.3333, 0.3333, 0.5162], ["Si", 0.5, 0.6667, 0.5162], ["Si", 0.5, 0.1667, 0.5162], ["Si", 0.6667, 0.5, 0.5162], ["Si", 0.8333, 0.8333, 0.5162], ["Si", 0.6667, 1.0, 0.5162], ["Si", 0.8333, 0.3333, 0.5162], ["Si", 0.0, 0.6667, 0.5162], ["Si", 0.0, 0.1667, 0.5162], ["C", 0.1667, 0.6667, 0.5016], ["C", 0.3333, 0.0, 0.5016], ["C", 0.1667, 0.1667, 0.5016], ["C", 0.3333, 0.5, 0.5016], ["C", 0.5, 0.8333, 0.5016], ["C", 0.5, 0.3333, 0.5016], ["C", 0.6667, 0.6667, 0.5016], ["C", 0.8333, 0.0, 0.5016], ["C", 0.6667, 0.1667, 0.5016], ["C", 0.8333, 0.5, 0.5016], ["C", 0.0, 0.8333, 0.5016], ["C", 0.0, 0.3333, 0.5016], ["Si", 0.1667, 0.6667, 0.4581], ["Si", 0.3333, 0.0, 0.4581], ["Si", 0.1667, 0.1667, 0.4581], ["Si", 0.3333, 0.5, 0.4581], ["Si", 0.5, 0.8333, 0.4581], ["Si", 0.5, 0.3333, 0.4581], ["Si", 0.6667, 0.6667, 0.4581], ["Si", 0.8333, 0.0, 0.4581], ["Si", 0.6667, 0.1667, 0.4581], ["Si", 0.8333, 0.5, 0.4581], ["Si", 0.0, 0.8333, 0.4581], ["Si", 0.0, 0.3333, 0.4581], ["C", 1.0, 0.5, 0.4437], ["C", 0.1667, 0.8333, 0.4437], ["C", 0.0, 0.0, 0.4437], ["C", 0.1667, 0.3333, 0.4437], ["C", 0.3333, 0.6667, 0.4437], ["C", 0.3333, 0.1667, 0.4437], ["C", 0.5, 0.5, 0.4437], ["C", 0.6667, 0.8333, 0.4437], ["C", 0.5, 1.0, 0.4437], ["C", 0.6667, 0.3333, 0.4437], ["C", 0.8333, 0.6667, 0.4437], ["C", 0.8333, 0.1667, 0.4437], ["Si", 1.0, 0.5, 0.4], ["Si", 0.1667, 0.8333, 0.4], ["Si", 0.0, 0.0, 0.4], ["Si", 0.1667, 0.3333, 0.4], ["Si", 0.3333, 0.6667, 0.4], ["Si", 0.3333, 0.1667, 0.4], ["Si", 0.5, 0.5, 0.4], ["Si", 0.6667, 0.8333, 0.4], ["Si", 0.5, 1.0, 0.4], ["Si", 0.6667, 0.3333, 0.4], ["Si", 0.8333, 0.6667, 0.4], ["Si", 0.8333, 0.1667, 0.4], ["C", 0.1667, 0.6667, 0.3854], ["C", 0.3333, 0.0, 0.3854], ["C", 0.1667, 0.1667, 0.3854], ["C", 0.3333, 0.5, 0.3854], ["C", 0.5, 0.8333, 0.3854], ["C", 0.5, 0.3333, 0.3854], ["C", 0.6667, 0.6667, 0.3854], ["C", 0.8333, 0.0, 0.3854], ["C", 0.6667, 0.1667, 0.3854], ["C", 0.8333, 0.5, 0.3854], ["C", 0.0, 0.8333, 0.3854], ["C", 0.0, 0.3333, 0.3854], ["H", 0.1667, 0.6667, 0.3607], ["H", 0.3333, 0.0, 0.3607], ["H", 0.1667, 0.1667, 0.3607], ["H", 0.3333, 0.5, 0.3607], ["H", 0.5, 0.8333, 0.3607], ["H", 0.5, 0.3333, 0.3607], ["H", 0.6667, 0.6667, 0.3607], ["H", 0.8333, 0.0, 0.3607], ["H", 0.6667, 0.1667, 0.3607], ["H", 0.8333, 0.5, 0.3607], ["H", 0.0, 0.8333, 0.3607], ["H", 0.0, 0.3333, 0.3607], ["Si", 0.0039, 0.5009, 1.0], ["Si", 0.1696, 0.8302, 0.0002], ["Si", 0.0016, 0.0005, 0.9994], ["Si", 0.1675, 0.3306, 0.9993], ["Si", 0.3348, 0.6648, 0.0005], ["Si", 0.3322, 0.1648, 0.0005], ["Si", 0.5022, 0.4999, 0.0003], ["Si", 0.6677, 0.8327, 0.0001], ["Si", 0.5012, 0.0, 0.9998], ["Si", 0.6688, 0.3315, 0.9997], ["Si", 0.8331, 0.6658, 0.9994], ["Si", 0.8328, 0.164, 0.9998], ["C", 0.1682, 0.6651, 0.0151], ["C", 0.3341, 0.9994, 0.0143], ["C", 0.1678, 0.1657, 0.0148], ["C", 0.3346, 0.4978, 0.0141], ["C", 0.501, 0.8336, 0.0141], ["C", 0.5012, 0.3316, 0.0139], ["C", 0.668, 0.666, 0.0147], ["C", 0.8348, 0.9991, 0.0143], ["C", 0.6673, 0.1659, 0.0145], ["C", 0.8349, 0.4993, 0.0136], ["C", 0.0014, 0.8321, 0.0132], ["C", 0.0009, 0.3325, 0.0135], ["Si", 0.1667, 0.6662, 0.0583], ["Si", 0.3334, 0.9999, 0.058], ["Si", 0.1668, 0.1665, 0.0581], ["Si", 0.3334, 0.4993, 0.0579], ["Si", 0.5002, 0.8336, 0.0579], ["Si", 0.5001, 0.3328, 0.0579], ["Si", 0.6669, 0.6666, 0.0581], ["Si", 0.8336, 0.9998, 0.0578], ["Si", 0.6666, 0.1665, 0.058], ["Si", 0.8335, 0.4998, 0.0577], ["Si", 0.0001, 0.833, 0.0575], ["Si", 0.0002, 0.3332, 0.0576], ["C", 0.1667, 0.5, 0.0725], ["C", 0.3333, 0.8333, 0.0725], ["C", 0.1667, 1.0, 0.0725], ["C", 0.3333, 0.3333, 0.0725], ["C", 0.5, 0.6667, 0.0725], ["C", 0.5, 0.1667, 0.0725], ["C", 0.6667, 0.5, 0.0725], ["C", 0.8333, 0.8333, 0.0725], ["C", 0.6667, 1.0, 0.0725], ["C", 0.8333, 0.3333, 0.0725], ["C", 0.0, 0.6667, 0.0725], ["C", 0.0, 0.1667, 0.0725], ["Si", 0.1667, 0.5, 0.1162], ["Si", 0.3333, 0.8333, 0.1162], ["Si", 0.1667, 1.0, 0.1162], ["Si", 0.3333, 0.3333, 0.1162], ["Si", 0.5, 0.6667, 0.1162], ["Si", 0.5, 0.1667, 0.1162], ["Si", 0.6667, 0.5, 0.1162], ["Si", 0.8333, 0.8333, 0.1162], ["Si", 0.6667, 1.0, 0.1162], ["Si", 0.8333, 0.3333, 0.1162], ["Si", 0.0, 0.6667, 0.1162], ["Si", 0.0, 0.1667, 0.1162], ["C", 0.1667, 0.6667, 0.1308], ["C", 0.3333, 0.0, 0.1308], ["C", 0.1667, 0.1667, 0.1308], ["C", 0.3333, 0.5, 0.1308], ["C", 0.5, 0.8333, 0.1308], ["C", 0.5, 0.3333, 0.1308], ["C", 0.6667, 0.6667, 0.1308], ["C", 0.8333, 0.0, 0.1308], ["C", 0.6667, 0.1667, 0.1308], ["C", 0.8333, 0.5, 0.1308], ["C", 0.0, 0.8333, 0.1308], ["C", 0.0, 0.3333, 0.1308], ["Si", 0.1667, 0.6667, 0.1743], ["Si", 0.3333, 0.0, 0.1743], ["Si", 0.1667, 0.1667, 0.1743], ["Si", 0.3333, 0.5, 0.1743], ["Si", 0.5, 0.8333, 0.1743], ["Si", 0.5, 0.3333, 0.1743], ["Si", 0.6667, 0.6667, 0.1743], ["Si", 0.8333, 0.0, 0.1743], ["Si", 0.6667, 0.1667, 0.1743], ["Si", 0.8333, 0.5, 0.1743], ["Si", 0.0, 0.8333, 0.1743], ["Si", 0.0, 0.3333, 0.1743], ["C", 1.0, 0.5, 0.1887], ["C", 0.1667, 0.8333, 0.1887], ["C", 0.0, 0.0, 0.1887], ["C", 0.1667, 0.3333, 0.1887], ["C", 0.3333, 0.6667, 0.1887], ["C", 0.3333, 0.1667, 0.1887], ["C", 0.5, 0.5, 0.1887], ["C", 0.6667, 0.8333, 0.1887], ["C", 0.5, 1.0, 0.1887], ["C", 0.6667, 0.3333, 0.1887], ["C", 0.8333, 0.6667, 0.1887], ["C", 0.8333, 0.1667, 0.1887], ["Si", 1.0, 0.5, 0.2324], ["Si", 0.1667, 0.8333, 0.2324], ["Si", 0.0, 0.0, 0.2324], ["Si", 0.1667, 0.3333, 0.2324], ["Si", 0.3333, 0.6667, 0.2324], ["Si", 0.3333, 0.1667, 0.2324], ["Si", 0.5, 0.5, 0.2324], ["Si", 0.6667, 0.8333, 0.2324], ["Si", 0.5, 1.0, 0.2324], ["Si", 0.6667, 0.3333, 0.2324], ["Si", 0.8333, 0.6667, 0.2324], ["Si", 0.8333, 0.1667, 0.2324], ["C", 0.1667, 0.6667, 0.247], ["C", 0.3333, 0.0, 0.247], ["C", 0.1667, 0.1667, 0.247], ["C", 0.3333, 0.5, 0.247], ["C", 0.5, 0.8333, 0.247], ["C", 0.5, 0.3333, 0.247], ["C", 0.6667, 0.6667, 0.247], ["C", 0.8333, 0.0, 0.247], ["C", 0.6667, 0.1667, 0.247], ["C", 0.8333, 0.5, 0.247], ["C", 0.0, 0.8333, 0.247], ["C", 0.0, 0.3333, 0.247], ["H", 0.1667, 0.6667, 0.2717], ["H", 0.3333, 0.0, 0.2717], ["H", 0.1667, 0.1667, 0.2717], ["H", 0.3333, 0.5, 0.2717], ["H", 0.5, 0.8333, 0.2717], ["H", 0.5, 0.3333, 0.2717], ["H", 0.6667, 0.6667, 0.2717], ["H", 0.8333, 0.0, 0.2717], ["H", 0.6667, 0.1667, 0.2717], ["H", 0.8333, 0.5, 0.2717], ["H", 0.0, 0.8333, 0.2717], ["H", 0.0, 0.3333, 0.2717], ["O", 0.6706, 0.5026, 0.9129], ["Zr", 0.0096, 0.1728, 0.7013], ["O", 0.9546, 0.9614, 0.8464], ["O", 0.1596, 0.9967, 0.9091], ["O", 0.3419, 0.1794, 0.6702], ["O", 0.1658, 0.4703, 0.9022], ["Zr", 0.797, 0.9622, 0.874], ["Zr", 0.7271, 0.0777, 0.7496], ["O", 0.489, 0.9883, 0.6714], ["O", 0.499, 0.1621, 0.9134], ["O", 0.6613, 0.3226, 0.6699], ["O", 0.7478, 0.7128, 0.8075], ["O", 0.5227, 0.8922, 0.7426], ["O", 0.6705, 0.3309, 0.9608], ["O", 0.71, 0.0017, 0.7923], ["O", 0.5426, 0.0609, 0.8419], ["O", 0.309, 0.9933, 0.7297], ["Zr", 0.6798, 0.1401, 0.9298], ["O", 0.1623, 0.6194, 0.7808], ["Zr", 0.3674, 0.3818, 0.7033], ["O", 0.1638, 0.3169, 0.9617], ["Hf", 0.7331, 0.2061, 0.8229], ["O", 0.4073, 0.7997, 0.8066], ["O", 0.9772, 0.998, 0.672], ["O", 0.1771, 0.3593, 0.8474], ["O", 0.2665, 0.9025, 0.8499], ["O", 0.5012, 0.012, 0.9616], ["Zr", 0.3966, 0.1349, 0.827], ["O", 0.8786, 0.1558, 0.8447], ["O", 0.5139, 0.4971, 0.9623], ["O", 0.1664, 0.8385, 0.668], ["O", 0.6423, 0.9965, 0.8966], ["Hf", 0.1975, 0.632, 0.9291], ["O", 0.3833, 0.0464, 0.7864], ["O", 0.8694, 0.5646, 0.7895], ["O", 0.2491, 0.725, 0.7236], ["O", 0.6561, 0.1834, 0.7212], ["Hf", 0.4391, 0.7494, 0.7043], ["O", 0.1716, 0.327, 0.6715], ["O", 0.2749, 0.2132, 0.7962], ["O", 0.9684, 0.1551, 0.9003], ["Zr", 0.8272, 0.3505, 0.6982], ["Zr", 0.118, 0.163, 0.93], ["O", 0.2157, 0.1113, 0.849], ["Zr", 0.0742, 0.7091, 0.7024], ["Zr", 0.8091, 0.8097, 0.7032], ["O", 0.9175, 0.6875, 0.8541], ["Zr", 0.0783, 0.8844, 0.8668], ["O", 0.4976, 0.4928, 0.6688], ["O", 0.4353, 0.5748, 0.7934], ["O", 0.8331, 0.3312, 0.9085], ["O", 0.922, 0.5223, 0.728], ["Zr", 0.3176, 0.9792, 0.9313], ["O", 0.3325, 0.1647, 0.9613], ["Hf", 0.6658, 0.6926, 0.9311], ["O", 0.8784, 0.3947, 0.8445], ["O", 0.4102, 0.5711, 0.7216], ["O", 0.8234, 0.657, 0.9611], ["O", 0.7335, 0.7377, 0.745], ["O", 0.818, 0.1563, 0.9623], ["O", 0.3273, 0.6574, 0.9633], ["O", 0.939, 0.2853, 0.7298], ["O", 0.3294, 0.6347, 0.854], ["O", 0.1759, 0.1984, 0.7268], ["O", 0.188, 0.8288, 0.9624], ["O", 0.7743, 0.2606, 0.7787], ["O", 0.0333, 0.6539, 0.9089], ["Zr", 0.3123, 0.8383, 0.7682], ["O", 0.0098, 0.003, 0.7822], ["O", 0.5446, 0.5048, 0.853], ["O", 0.6079, 0.3114, 0.8242], ["O", 0.4692, 0.3001, 0.7247], ["O", 0.0112, 0.0131, 0.9619], ["Zr", 0.9651, 0.4457, 0.7696], ["O", 0.8408, 0.679, 0.6716], ["Zr", 0.4327, 0.8563, 0.8606], ["Zr", 0.4593, 0.1307, 0.7015], ["O", 0.3197, 0.6622, 0.6678], ["O", 0.3327, 0.8252, 0.9063], ["O", 0.6187, 0.8376, 0.8465], ["O", 0.8328, 0.0036, 0.7219], ["O", 0.3278, 0.317, 0.9074], ["Zr", 0.8586, 0.5194, 0.9303], ["O", 0.643, 0.8134, 0.6736], ["O", 0.8563, 0.1994, 0.6708], ["O", 0.9954, 0.5169, 0.6704], ["O", 0.4903, 0.6408, 0.9069], ["Zr", 0.0828, 0.1548, 0.8206], ["O", 0.0117, 0.5156, 0.9615], ["O", 0.0703, 0.349, 0.7931], ["O", 0.8175, 0.8285, 0.9023], ["Hf", 0.4942, 0.3359, 0.9323], ["Zr", 0.5979, 0.7801, 0.8011], ["Zr", 0.2546, 0.539, 0.8103], ["O", 0.6662, 0.8246, 0.9628], ["Zr", 0.9027, 0.7635, 0.7727], ["O", 0.9883, 0.8199, 0.7239], ["Zr", 0.9889, 0.3385, 0.8752], ["Zr", 0.2115, 0.072, 0.7609], ["O", 0.1259, 0.8469, 0.7745], ["Zr", 0.7413, 0.5414, 0.8322], ["Hf", 0.3784, 0.4888, 0.8763]]}, "definitions": "The barrier for holes is the channel's valence edge less the insulator's, and that for electrons is the insulator's conduction edge less the channel's. By our own rule, the glass's valence edge passes over one filled level for every 20 anions, which in oxides usually puts it 0.2 to 0.7 eV under the highest, and with nitrogen can put it further. Its conduction edge passes over up to as many empty levels that are spread over fewer than ten atoms.", "run_times": ["r²SCAN and HSE06 on the channel's crystal (8 atoms): 8 s on 16 vCPUs (Intel Xeon).", "melt, quench and vibrations of the glass with PET-MAD, 6 runs (105 atoms): 776 to 2,480 s each on 4 vCPUs (AMD EPYC, Intel Xeon).", "r²SCAN relaxation of the glass in the DFT code, 6 runs (105 atoms): 126 to 591 s each on 16 vCPUs (AMD EPYC, Intel Xeon).", "levels of the glass in the DFT code, once with HSE06 and twice with dielectric-dependent PBE0, 6 runs (105 atoms): 230 to 538 s each on 16 vCPUs (AMD EPYC, Intel Xeon).", "melt and quench of the insulator on the channel with PET-MAD, 10 runs (270 atoms): 775 to 1,828 s each on 16 vCPUs (AMD EPYC, Intel Xeon).", "r²SCAN relaxation of the stack in the DFT code, 10 runs (366 atoms): 192 to 492 s each on 16 vCPUs (AMD EPYC, Intel Xeon)."]}